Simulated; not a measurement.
{"series": "The resistivity of foreign atoms between the sites of LuSi", "what_changes": "the foreign element", "about": "These values are gathered from the members' own records, and the series may have further members that aren't given here. A pair of members is compared in the methods that have both. The methods disagree on it if two put it in opposite orders, each by more than any stated margin, and it's otherwise too close to tell if one is within that margin. Signs are counted likewise. A percentage is null where the mean size is within the margin. Agreement between methods doesn't show that they're right.", "quantities": [{"quantity": "the added resistivity in the dilute limit, in µΩ·cm per at.%, as a mean over directions", "methods_and_checks": ["The cold residual resistivity of a lone relaxed defect, by plane-wave PAW DFT, with no spin–orbit coupling. This method passed its lab check on elemental metals. The main method differed from the measured residual resistivities of 67 solutes and vacancies, in 12 elemental metals, by 30% on average, where our limit for passing is 35%. The 6 vacancies were off by a factor of 1.6 on average (5 too high), and the 12 solutes in cobalt by a factor of 1.6 on average (11 too low). The worst was a magnetic solute, too low by a factor of 4.9 in r²SCAN, but within a quarter in three other functionals. The main method differed from 6 less certain values, among them Ru's only two, by a factor of 2.3 on average. We found no measurement for Rh, Ir or a compound."], "members": [{"member": "C", "r²SCAN": 40.6, "PBEsol": 39.6, "RPBE": 40.2, "LAK": 40.2}, {"member": "N", "r²SCAN": 33.8, "PBEsol": 32.9, "RPBE": 33.4, "LAK": 33.6}, {"member": "O", "r²SCAN": 28.9, "PBEsol": 27.3, "RPBE": 28.5, "LAK": 29.0}, {"member": "Cl", "r²SCAN": 33.7, "PBEsol": 33.1, "RPBE": 33.0, "LAK": 32.6}], "agreement": {"margin": 0.1, "all methods": {"on_each_member's_sign": {"agree": 4, "disagree": 0}, "on_each_pair's_order": {"agree": 5, "disagree": 1}}, "PBEsol against r²SCAN": {"on_each_member's_sign": {"agree": 4, "disagree": 0}, "on_each_pair's_order": {"agree": 5, "disagree": 0, "too_close_to_tell": 1}, "mean_difference": -1.02, "mean_absolute_difference_as_percent_of_the_mean_size": 3.0, "mean_absolute_difference_in_changes_between_members_as_percent_of_their_mean_size": 8.8}, "RPBE against r²SCAN": {"on_each_member's_sign": {"agree": 4, "disagree": 0}, "on_each_pair's_order": {"agree": 5, "disagree": 0, "too_close_to_tell": 1}, "mean_difference": -0.475, "mean_absolute_difference_as_percent_of_the_mean_size": 1.4, "mean_absolute_difference_in_changes_between_members_as_percent_of_their_mean_size": 2.6}, "LAK against r²SCAN": {"on_each_member's_sign": {"agree": 4, "disagree": 0}, "on_each_pair's_order": {"agree": 5, "disagree": 0, "too_close_to_tell": 1}, "mean_difference": -0.4, "mean_absolute_difference_as_percent_of_the_mean_size": 1.3, "mean_absolute_difference_in_changes_between_members_as_percent_of_their_mean_size": 10.8}}}]}